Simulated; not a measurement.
{"formula": "SbO2H5Cl6", "space_group": "C2/c", "property": "effective masses", "method": {"name": "r²SCAN+rVV10 without spin–orbit coupling or phonons, as the bare bands' conductivity masses, averaged over each edge's carriers at 300 K", "program": "The DFT code and BoltzTraP2 26.3.1"}, "notes": ["A carrier's mass is the harmonic mean over directions.", "The distance to the next band is the least at one k-point, among the states within 0.1 eV of the edge.", "The remaining notes are on the crystal's structure and ground state.", "In a crystal of molecules, the gap in r²SCAN+rVV10 was typically 35 to 45% narrower than by G₀W₀ in our tests."], "caution": "Some of these results are doubtful; see the notes after them.", "structure": {"cell": {"a": 11.911, "b": 6.892, "c": 12.877, "beta": 114.69}, "sites": [["Sb", "4a", 0, 0, 0], ["O", "8f", 0.0922, 0.4878, 0.3381], ["H", "4e", 0, 0.4864, 0.25], ["H", "8f", 0.0827, 0.4178, 0.3999], ["H", "8f", 0.1157, 0.6209, 0.3651], ["Cl", "8f", 0.1148, 0.2913, 0.5767], ["Cl", "8f", 0.1309, 0.0663, 0.9037], ["Cl", "8f", 0.1356, 0.1792, 0.1605]], "relaxed_in": "r²SCAN+rVV10", "starting_structure": "a measured one from the Crystallography Open Database"}, "values": {"electron_mass_mₑ": 0.97, "electron_masses_by_direction_mₑ": {"at 5° from the normal to the bc plane": 0.68, "along b": 1.1, "at 5° from c": 1.4}, "electron_density_of_states_mass_mₑ": 0.92, "effective_density_of_conduction_states_at_300_K_per_cm3": 2.2e+19, "conduction_bottom_at": "Γ", "distance_to_the_next_conduction_band_eV": 0.13, "hole_mass_mₑ": 4.7, "hole_masses_by_direction_mₑ": {"at 7° from c": 2.0, "at 7° from the normal to the bc plane": 11, "along b": 22}, "hole_density_of_states_mass_mₑ": 5.3, "effective_density_of_valence_states_at_300_K_per_cm3": 3.1e+20, "valence_top_at": "Γ", "distance_to_the_next_valence_band_eV": 0.01}, "ground_state": {"method": "r²SCAN+rVV10", "program": "dft", "energy_above_hull_meV_per_atom": 0, "magnetic_order": "none"}, "notes_on_the_results": {"on_the_method": {"known_error": "We have no test on crystals of molecules or on bands as narrow as its holes', whose masses depend strongly on the functional, and whose real carriers often hop as small polarons."}}, "run_times": {"this_property": ["r²SCAN+rVV10 single point with band energies, 5 runs (28 atoms, 24 k-points): from 10 s (bands at 34 k-points) to 43 s (bands at 263 k-points) on 16 vCPUs (AMD EPYC), summing to 2.7 min.", "BoltzTraP2, band interpolation and Boltzmann transport (28 atoms, 11 bands, 504 irreducible k-points): 5 s on 4 vCPUs (AMD EPYC).", "Together these used 44 vCPU-minutes."]}}